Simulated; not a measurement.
{"formula": "LaFeNi2", "space_group": "R-3m", "property": "plasma frequency and Fermi velocity", "method": {"name": "r²SCAN", "program": "The DFT code and BoltzTraP2 26.3.1", "known_error": "In our tests on 28 metals, its plasma frequencies missed the measured ones by 13% in the median and were mostly too high, most of all in the magnets Fe and FeSn, at 1.7 and 2.6 times the measured."}, "notes": ["BoltzTraP2 interpolated the bands from 1128 irreducible k-points. The sums over the Fermi surface are at 300 K, without spin–orbit coupling. The plasma frequency is Drude's, unscreened. All electrons are taken to have one mean free path λ, which isn't calculated. Correlations that make electrons heavier are left out.", "These are the figures of the magnetic order that is given, and can change much with that order.", "The remaining notes are on the crystal's structure and ground state.", "r²SCAN puts the magnetic metals Cr, Fe and Co too low in energy beside many of their compounds, so one that has been made can seem unstable, most of all where that element is among its competing phases.", "r²SCAN can give a metal moments that are too large, or that the real one lacks, and can choose the wrong order."], "structure": {"cell": {"a": 4.101, "c": 14.698}, "sites": [["La", "3a", 0, 0, 0], ["Fe", "3b", 0, 0, 0.5], ["Ni", "6c", 0, 0, 0.1939]], "relaxed_in": "r²SCAN", "starting_structure": "a calculated one from the Alexandria database"}, "values": {"plasma_frequency_eV": 2.31, "rms_fermi_velocity_1e5_m_per_s": 2.24, "resistivity_times_mean_free_path_1e-16_ohm_m2": 22.7, "lowest_plasma_frequency_eV": 1.35, "highest_plasma_frequency_eV": 2.66, "resistivity_times_mean_free_path_along_best_axis_1e-16_ohm_m2": 17.4, "resistivity_times_mean_free_path_along_worst_axis_1e-16_ohm_m2": 58.1}, "ground_state": {"method": "r²SCAN", "program": "dft", "energy_above_hull_meV_per_atom": 35, "magnetic_order": "antiferromagnetic"}, "notes_on_the_results": {"notes": ["The plasma frequency is 2.66 eV in the ab plane and 1.35 along c, with a root mean square of 2.31. On their own k-mesh, these sums have 0.73 states per eV and atom at the Fermi level.", "The resistivity times λ is 17.4 × 10⁻¹⁶ Ω m² in the ab plane and 58.1 along c, with a harmonic mean of 22.7."]}, "run_times": {"this_property": ["r²SCAN single point with band energies, 8 runs (8 atoms, 722 k-points, spin-polarised): from 14 s (bands at 72 k-points) to 34 s (bands at 512 k-points) on 16 vCPUs (AMD EPYC), summing to 3.6 min.", "BoltzTraP2, band interpolation and Boltzmann transport, 4 runs (8 atoms, 12 bands): from 4 s (72 irreducible k-points) to 11 s (1,128 irreducible k-points) on 4 vCPUs (Intel Xeon), summing to 26 s.", "Together these used 60 vCPU-minutes."]}}